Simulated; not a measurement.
{"formula": "Fe6SiB2", "space_group": "Immm", "property": "magnetic ground state among collinear orders", "method": {"name": "r²SCAN", "program": "dft", "known_error": "On metals of V to Ni other than oxides and halides in our tests, it told rightly whether a magnet has a net moment or is an antiferromagnet in 82 of 96, made strong magnets' net moments 14% too large on average, and gave moments to 13 of 22 that have no magnetic order. Its competing phases and elements may have used one too. Put on one zero, their energies agreed within 0.13 meV per atom in nine of ten, but about one magnetic run in fifty ended in another state."}, "notes": ["The moments are spins alone, and a site's is that within a sphere whose radius is about 0.4 of its atom's shortest bond.", "A label such as Fe1 counts that element's sites, in the structure's order.", "Moments that are too large can reverse the polarisation's sign, as they do in iron.", "r²SCAN puts the magnetic metals Cr, Fe and Co too low in energy beside many of their compounds, so one that has been made can seem unstable, most of all where that element is among its competing phases.", "In our tests r²SCAN made most magnetic metals' net moments too large, a few by over half. A weak moment can be several times too large, and even a large one may not be real."], "caution": "Some of these results are doubtful; see the notes after them.", "structure": {"cell": {"a": 6.641, "b": 6.911, "c": 7.832}, "sites": [["Fe", "8l", 0, 0.212, 0.2473], ["Fe", "8m", 0.3003, 0, 0.3233], ["Fe", "8n", 0.2893, 0.1949, 0], ["Si", "2a", 0, 0, 0], ["Si", "2c", 0.5, 0.5, 0], ["B", "4g", 0, 0.357, 0], ["B", "4j", 0.5, 0, 0.1146]], "relaxed_in": "r²SCAN", "starting_structure": "a calculated one from the Alexandria database"}, "values": {"magnetic_order": "ferromagnetic", "kind_of_order_is_decided_in_this_method": true, "net_moment_μB_per_formula_unit": 13.57, "magnetisation_T": 1.76, "site_moments_μB": {"Fe1": 2.53, "Fe2": 2.35, "Fe3": 2.19, "Si1": -0.12, "Si2": -0.1, "B1": -0.15, "B2": -0.12}, "spin_polarisation_at_fermi_level_percent": -39, "list_of_orders": [{"order": "parallel spins", "energy_meV_per_magnetic_atom": 0}, {"order": "spins opposed in none of the Fe1–Fe2 pairs at 2.46 Å, half of the Fe1–Fe3 pairs at 2.51 Å, none of the Fe1–Fe2 pairs at 2.54 Å and half of the Fe2–Fe3 pairs at 2.87 Å", "energy_meV_per_magnetic_atom": 105}, {"order": "spins opposed in half of the Fe1–Fe2 pairs at 2.46 Å, none of the Fe1–Fe3 pairs at 2.51 Å, half of the Fe1–Fe2 pairs at 2.54 Å and half of the Fe2–Fe3 pairs at 2.87 Å", "energy_meV_per_magnetic_atom": 113}, {"order": "spins opposed in all of the Fe1–Fe2 pairs at 2.46 Å, none of the Fe1–Fe3 pairs at 2.51 Å, none of the Fe1–Fe2 pairs at 2.54 Å and all of the Fe2–Fe3 pairs at 2.87 Å", "energy_meV_per_magnetic_atom": 135}]}, "ground_state": {"method": "r²SCAN", "program": "dft", "energy_above_hull_meV_per_atom": 73}, "notes_on_the_results": {"notes": ["By their coarse meshes of k-points, the list's energies can be several meV off.", "The polarisation is averaged over about 0.1 eV, and is negative since it favours the minority spin.", "This is the lowest state found from 27 collinear starts. The list's distances and energies, per Fe, are from rougher runs with fewer k-points, on the structure relaxed from parallel spins. With the two compared states relaxed and with the full k-points, the best other state lies 95 meV per Fe higher. The list leaves out further states, from +139 up."]}}